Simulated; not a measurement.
{"formula": "NiRhPdSn", "space_group": "I-4m2", "property": "magnetic ground state among collinear orders", "method": {"name": "r²SCAN", "program": "dft", "known_error": "On metals of V to Ni other than oxides and halides in our tests, it told rightly whether a magnet has a net moment or is an antiferromagnet in 82 of 96, made strong magnets' net moments 14% too large on average, and gave moments to 13 of 22 that have no magnetic order. Its competing phases and elements may have used any of our builds. Put on one zero, their energies agreed within 0.13 meV per atom in nine of ten, but about one magnetic run in fifty ended in another state."}, "notes": ["The moments are spins alone, and a site's is that within a sphere whose radius is about 0.4 of its atom's shortest bond.", "The values with spin–orbit coupling rest on a further run, with no atom moved and the spins started along c. All the others leave it out.", "Plain r²SCAN's moments in the antiferromagnetic metals that we tested were about right where the measured ones are large, but 1 to 2 μB too high where those are about 2 μB or less. Plain r²SCAN also gives moments, small or large, to many metals that have no magnetic order."], "caution": "Some of these results are doubtful; see the notes after them.", "structure": {"cell": {"a": 4.076, "c": 7.103}, "sites": [["Ni", "2a", 0, 0, 0], ["Rh", "2c", 0, 0.5, 0.25], ["Pd", "2d", 0, 0.5, 0.75], ["Sn", "2b", 0, 0, 0.5]], "relaxed_in": "r²SCAN", "starting_structure": "a calculated one from the Alexandria database"}, "values": {"magnetic_order": "antiferromagnetic", "kind_of_order_is_decided_in_this_method": false, "net_moment_μB_per_formula_unit": 0.0, "site_moments_μB": {"Ni": [0.79, -0.79], "Rh": [0.18, -0.18], "Pd": [0.06, -0.06]}, "with_spin_orbit": {"sizes_of_spin_moments_μB": {"Ni": 0.77, "Rh": 0.18}}, "without_it_on_the_same_k_points": {"sizes_of_spin_moments_μB": {"Ni": 0.78, "Rh": 0.18}}, "list_of_orders": [{"order": "the ground state's order (spins opposed in 1/4 of the Ni–Rh pairs at 2.70 Å, half of the Ni–Ni pairs at 4.06 Å and half at 4.59 Å)", "energy_meV_per_magnetic_atom": -16.8}, {"order": "spins opposed in none of the Ni–Rh pairs at 2.70 Å, half of the Ni–Ni pairs at 4.06 Å and 1/4 at 4.59 Å (0.2 μB on only half of the Rh)", "energy_meV_per_magnetic_atom": -16.0}, {"order": "spins opposed in half of the Ni–Ni pairs at 4.06 Å and half at 4.59 Å (0.1 μB on Rh)", "energy_meV_per_magnetic_atom": -16.0}, {"order": "parallel spins", "energy_meV_per_magnetic_atom": 0}]}, "ground_state": {"method": "r²SCAN", "program": "dft", "energy_above_hull_meV_per_atom": 55}, "notes_on_the_results": {"notes": ["By their coarse meshes of k-points, the list's energies can be several meV off.", "The magnetic order is undecided, since the lowest states are too close to rank with confidence. One of them has a net moment of 0.9 μB per formula unit, and the values are for another. Spins are opposed in half of the Ni–Ni pairs at 4.08 Å and in half at 4.57 Å. The spins form alternating (101) layers, 3.5 Å apart.", "This is the lowest state found from nine collinear starts. The list's distances and energies, per Ni, are from rougher runs with fewer k-points, on the structure to which parallel spins first relaxed. With the two compared states relaxed and with the full k-points, this state lies 3.3 meV per Ni below parallel spins. The list leaves out further states, from −10.0 up.", "Parallel spins gain 19.2 meV per Ni by a distortion that changes the crystal's symmetry, to which an opposed order led, and the comparison allows for that.", "In its magnetic order, a distortion strains the crystal by up to 0.3% and shifts atoms by up to 0.02 Å, which is averaged out in the structure that is given."]}}